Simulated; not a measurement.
{"series": "H going under CoSi₂(111)", "what_changes": "the coverage", "about": "These values are gathered from the members' own records, and the series may have further members that aren't given here. A pair of members is compared in the methods that have both. The methods disagree on it if two put it in opposite orders, each by more than any stated margin, and it's otherwise too close to tell if one is within that margin. Signs are counted likewise. A percentage is null where the mean size is within the margin. Agreement between methods doesn't show that they're right.", "quantities": [{"quantity": "the shallow state's energy over that on the face, in eV", "methods_and_checks": ["Plane-wave PAW DFT in VASP 6.6.1, with its usual datasets at 450 eV. rev-vdW-DF2 made the structures, from the proposals of the learned potential PET-MAD. RPBE, BEEF-vdW and r²SCAN+rVV10 are single points on those, with all lengths scaled to each one's own lattice. The face is an ideal one, in a small cell with no other defect, and energies are electronic unless they say otherwise. The shallow zone is the first 2 to 3 Å under the face, and the deep one the next as many. The values are for one atom going under, while any others stay on the face. Our check against measurements, mostly quoted ones, had only lone atoms in pure metals, with no halogen and only two on a lattice site. It added the interstitials' zero-point energies. For the deepest H's energy against the enthalpy of solution in the bulk, in 14 cases (H), rev-vdW-DF2 was off by a mean 0.11 eV (24% of their mean size), and by 21% in the changes between them, which met our mark. The first figure is 42% in RPBE, 52% in BEEF-vdW and 23% in r²SCAN+rVV10. For the face's state against the deepest, beside the enthalpy of segregation, in 15 cases (C, S, Si and H), rev-vdW-DF2 was off by a mean 0.29 eV (23% of their mean size), and by 56% in the changes between them, which missed our mark. The first figure is 25% in RPBE, 25% in BEEF-vdW and 30% in r²SCAN+rVV10. Those on a lattice site were off by 0.70 eV (50%) and 0.75 eV (79%), against measurements that we had marked beforehand as weak. For the barriers against measured ones, most of which are of diffusion in the bulk and were set beside the inner hop's, in 15 cases (C, H, N and O), rev-vdW-DF2 was off by a mean 0.24 eV (18% of their mean size), and by 34% in the changes between them, which missed our mark. The first figure is 17% in RPBE, 19% in BEEF-vdW and 19% in r²SCAN+rVV10."], "members": [{"member": "2.0 on each nm²", "rev-vdW-DF2": 1.13, "RPBE": 1.14, "BEEF-vdW": 1.16, "r²SCAN+rVV10": 1.3}, {"member": "10.1 on each nm²", "note": "The top before the shallow state is mainly a motion of other atoms than the one that goes in, so its prefactors are rough.", "rev-vdW-DF2": 1.25, "RPBE": 1.26, "BEEF-vdW": 1.38, "r²SCAN+rVV10": 1.35}], "agreement": {"margin": 0.05, "all methods": {"on_each_member's_sign": {"agree": 2, "disagree": 0}, "on_each_pair's_order": {"agree": 0, "disagree": 0, "too_close_to_tell": 1}}, "RPBE against rev-vdW-DF2": {"on_each_member's_sign": {"agree": 2, "disagree": 0}, "on_each_pair's_order": {"agree": 1, "disagree": 0}, "mean_difference": 0.01, "mean_absolute_difference_as_percent_of_the_mean_size": 0.8, "mean_absolute_difference_in_changes_between_members_as_percent_of_their_mean_size": 0.0}, "BEEF-vdW against rev-vdW-DF2": {"on_each_member's_sign": {"agree": 2, "disagree": 0}, "on_each_pair's_order": {"agree": 1, "disagree": 0}, "mean_difference": 0.08, "mean_absolute_difference_as_percent_of_the_mean_size": 6.7, "mean_absolute_difference_in_changes_between_members_as_percent_of_their_mean_size": 83.3}, "r²SCAN+rVV10 against rev-vdW-DF2": {"on_each_member's_sign": {"agree": 2, "disagree": 0}, "on_each_pair's_order": {"agree": 0, "disagree": 0, "too_close_to_tell": 1}, "mean_difference": 0.135, "mean_absolute_difference_as_percent_of_the_mean_size": 11.3, "mean_absolute_difference_in_changes_between_members_as_percent_of_their_mean_size": 58.3}}}, {"quantity": "the deep state's energy over that on the face, in eV", "methods_and_checks": ["Plane-wave PAW DFT in VASP 6.6.1, with its usual datasets at 450 eV. rev-vdW-DF2 made the structures, from the proposals of the learned potential PET-MAD. RPBE, BEEF-vdW and r²SCAN+rVV10 are single points on those, with all lengths scaled to each one's own lattice. The face is an ideal one, in a small cell with no other defect, and energies are electronic unless they say otherwise. The shallow zone is the first 2 to 3 Å under the face, and the deep one the next as many. The values are for one atom going under, while any others stay on the face. Our check against measurements, mostly quoted ones, had only lone atoms in pure metals, with no halogen and only two on a lattice site. It added the interstitials' zero-point energies. For the deepest H's energy against the enthalpy of solution in the bulk, in 14 cases (H), rev-vdW-DF2 was off by a mean 0.11 eV (24% of their mean size), and by 21% in the changes between them, which met our mark. The first figure is 42% in RPBE, 52% in BEEF-vdW and 23% in r²SCAN+rVV10. For the face's state against the deepest, beside the enthalpy of segregation, in 15 cases (C, S, Si and H), rev-vdW-DF2 was off by a mean 0.29 eV (23% of their mean size), and by 56% in the changes between them, which missed our mark. The first figure is 25% in RPBE, 25% in BEEF-vdW and 30% in r²SCAN+rVV10. Those on a lattice site were off by 0.70 eV (50%) and 0.75 eV (79%), against measurements that we had marked beforehand as weak. For the barriers against measured ones, most of which are of diffusion in the bulk and were set beside the inner hop's, in 15 cases (C, H, N and O), rev-vdW-DF2 was off by a mean 0.24 eV (18% of their mean size), and by 34% in the changes between them, which missed our mark. The first figure is 17% in RPBE, 19% in BEEF-vdW and 19% in r²SCAN+rVV10."], "members": [{"member": "2.0 on each nm²", "rev-vdW-DF2": 1.23, "RPBE": 1.23, "BEEF-vdW": 1.26, "r²SCAN+rVV10": 1.4}, {"member": "10.1 on each nm²", "note": "The top before the shallow state is mainly a motion of other atoms than the one that goes in, so its prefactors are rough.", "rev-vdW-DF2": 1.2, "RPBE": 1.22, "BEEF-vdW": 1.33, "r²SCAN+rVV10": 1.3}], "agreement": {"margin": 0.05, "all methods": {"on_each_member's_sign": {"agree": 2, "disagree": 0}, "on_each_pair's_order": {"agree": 0, "disagree": 1}}, "RPBE against rev-vdW-DF2": {"on_each_member's_sign": {"agree": 2, "disagree": 0}, "on_each_pair's_order": {"agree": 0, "disagree": 0, "too_close_to_tell": 1}, "mean_difference": 0.01, "mean_absolute_difference_as_percent_of_the_mean_size": 0.8, "mean_absolute_difference_in_changes_between_members_as_percent_of_their_mean_size": null}, "BEEF-vdW against rev-vdW-DF2": {"on_each_member's_sign": {"agree": 2, "disagree": 0}, "on_each_pair's_order": {"agree": 0, "disagree": 0, "too_close_to_tell": 1}, "mean_difference": 0.08, "mean_absolute_difference_as_percent_of_the_mean_size": 6.6, "mean_absolute_difference_in_changes_between_members_as_percent_of_their_mean_size": null}, "r²SCAN+rVV10 against rev-vdW-DF2": {"on_each_member's_sign": {"agree": 2, "disagree": 0}, "on_each_pair's_order": {"agree": 0, "disagree": 0, "too_close_to_tell": 1}, "mean_difference": 0.135, "mean_absolute_difference_as_percent_of_the_mean_size": 11.1, "mean_absolute_difference_in_changes_between_members_as_percent_of_their_mean_size": null}}}, {"quantity": "the barrier from the face to the shallow state, in eV", "methods_and_checks": ["Plane-wave PAW DFT in VASP 6.6.1, with its usual datasets at 450 eV. rev-vdW-DF2 made the structures, from the proposals of the learned potential PET-MAD. RPBE, BEEF-vdW and r²SCAN+rVV10 are single points on those, with all lengths scaled to each one's own lattice. The face is an ideal one, in a small cell with no other defect, and energies are electronic unless they say otherwise. The shallow zone is the first 2 to 3 Å under the face, and the deep one the next as many. The values are for one atom going under, while any others stay on the face. Our check against measurements, mostly quoted ones, had only lone atoms in pure metals, with no halogen and only two on a lattice site. It added the interstitials' zero-point energies. For the deepest H's energy against the enthalpy of solution in the bulk, in 14 cases (H), rev-vdW-DF2 was off by a mean 0.11 eV (24% of their mean size), and by 21% in the changes between them, which met our mark. The first figure is 42% in RPBE, 52% in BEEF-vdW and 23% in r²SCAN+rVV10. For the face's state against the deepest, beside the enthalpy of segregation, in 15 cases (C, S, Si and H), rev-vdW-DF2 was off by a mean 0.29 eV (23% of their mean size), and by 56% in the changes between them, which missed our mark. The first figure is 25% in RPBE, 25% in BEEF-vdW and 30% in r²SCAN+rVV10. Those on a lattice site were off by 0.70 eV (50%) and 0.75 eV (79%), against measurements that we had marked beforehand as weak. For the barriers against measured ones, most of which are of diffusion in the bulk and were set beside the inner hop's, in 15 cases (C, H, N and O), rev-vdW-DF2 was off by a mean 0.24 eV (18% of their mean size), and by 34% in the changes between them, which missed our mark. The first figure is 17% in RPBE, 19% in BEEF-vdW and 19% in r²SCAN+rVV10."], "members": [{"member": "2.0 on each nm²", "rev-vdW-DF2": 1.29, "RPBE": 1.29, "BEEF-vdW": 1.29, "r²SCAN+rVV10": 1.45}, {"member": "10.1 on each nm²", "note": "The top before the shallow state is mainly a motion of other atoms than the one that goes in, so its prefactors are rough.", "rev-vdW-DF2": 1.72, "RPBE": 1.75, "BEEF-vdW": 1.9, "r²SCAN+rVV10": 1.91}], "agreement": {"margin": 0.05, "all methods": {"on_each_member's_sign": {"agree": 2, "disagree": 0}, "on_each_pair's_order": {"agree": 1, "disagree": 0}}, "RPBE against rev-vdW-DF2": {"on_each_member's_sign": {"agree": 2, "disagree": 0}, "on_each_pair's_order": {"agree": 1, "disagree": 0}, "mean_difference": 0.015, "mean_absolute_difference_as_percent_of_the_mean_size": 1.0, "mean_absolute_difference_in_changes_between_members_as_percent_of_their_mean_size": 7.0}, "BEEF-vdW against rev-vdW-DF2": {"on_each_member's_sign": {"agree": 2, "disagree": 0}, "on_each_pair's_order": {"agree": 1, "disagree": 0}, "mean_difference": 0.09, "mean_absolute_difference_as_percent_of_the_mean_size": 6.0, "mean_absolute_difference_in_changes_between_members_as_percent_of_their_mean_size": 41.9}, "r²SCAN+rVV10 against rev-vdW-DF2": {"on_each_member's_sign": {"agree": 2, "disagree": 0}, "on_each_pair's_order": {"agree": 1, "disagree": 0}, "mean_difference": 0.175, "mean_absolute_difference_as_percent_of_the_mean_size": 11.6, "mean_absolute_difference_in_changes_between_members_as_percent_of_their_mean_size": 7.0}}}, {"quantity": "the barrier from the shallow state to the deep state, in eV", "methods_and_checks": ["Plane-wave PAW DFT in VASP 6.6.1, with its usual datasets at 450 eV. rev-vdW-DF2 made the structures, from the proposals of the learned potential PET-MAD. RPBE, BEEF-vdW and r²SCAN+rVV10 are single points on those, with all lengths scaled to each one's own lattice. The face is an ideal one, in a small cell with no other defect, and energies are electronic unless they say otherwise. The shallow zone is the first 2 to 3 Å under the face, and the deep one the next as many. The values are for one atom going under, while any others stay on the face. Our check against measurements, mostly quoted ones, had only lone atoms in pure metals, with no halogen and only two on a lattice site. It added the interstitials' zero-point energies. For the deepest H's energy against the enthalpy of solution in the bulk, in 14 cases (H), rev-vdW-DF2 was off by a mean 0.11 eV (24% of their mean size), and by 21% in the changes between them, which met our mark. The first figure is 42% in RPBE, 52% in BEEF-vdW and 23% in r²SCAN+rVV10. For the face's state against the deepest, beside the enthalpy of segregation, in 15 cases (C, S, Si and H), rev-vdW-DF2 was off by a mean 0.29 eV (23% of their mean size), and by 56% in the changes between them, which missed our mark. The first figure is 25% in RPBE, 25% in BEEF-vdW and 30% in r²SCAN+rVV10. Those on a lattice site were off by 0.70 eV (50%) and 0.75 eV (79%), against measurements that we had marked beforehand as weak. For the barriers against measured ones, most of which are of diffusion in the bulk and were set beside the inner hop's, in 15 cases (C, H, N and O), rev-vdW-DF2 was off by a mean 0.24 eV (18% of their mean size), and by 34% in the changes between them, which missed our mark. The first figure is 17% in RPBE, 19% in BEEF-vdW and 19% in r²SCAN+rVV10."], "members": [{"member": "2.0 on each nm²", "rev-vdW-DF2": 0.34, "RPBE": 0.3, "BEEF-vdW": 0.29, "r²SCAN+rVV10": 0.3}, {"member": "10.1 on each nm²", "note": "The top before the shallow state is mainly a motion of other atoms than the one that goes in, so its prefactors are rough.", "rev-vdW-DF2": 0.23, "RPBE": 0.21, "BEEF-vdW": 0.19, "r²SCAN+rVV10": 0.21}], "agreement": {"margin": 0.05, "all methods": {"on_each_member's_sign": {"agree": 2, "disagree": 0}, "on_each_pair's_order": {"agree": 1, "disagree": 0}}, "RPBE against rev-vdW-DF2": {"on_each_member's_sign": {"agree": 2, "disagree": 0}, "on_each_pair's_order": {"agree": 1, "disagree": 0}, "mean_difference": -0.03, "mean_absolute_difference_as_percent_of_the_mean_size": 10.5, "mean_absolute_difference_in_changes_between_members_as_percent_of_their_mean_size": 18.2}, "BEEF-vdW against rev-vdW-DF2": {"on_each_member's_sign": {"agree": 2, "disagree": 0}, "on_each_pair's_order": {"agree": 1, "disagree": 0}, "mean_difference": -0.045, "mean_absolute_difference_as_percent_of_the_mean_size": 15.8, "mean_absolute_difference_in_changes_between_members_as_percent_of_their_mean_size": 9.1}, "r²SCAN+rVV10 against rev-vdW-DF2": {"on_each_member's_sign": {"agree": 2, "disagree": 0}, "on_each_pair's_order": {"agree": 1, "disagree": 0}, "mean_difference": -0.03, "mean_absolute_difference_as_percent_of_the_mean_size": 10.5, "mean_absolute_difference_in_changes_between_members_as_percent_of_their_mean_size": 18.2}}}]}